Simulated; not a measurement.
{"formula": "Rb2BiF5", "space_group": "Pnma", "property": "electric field gradients and quadrupole couplings", "method": {"name": "r²SCAN", "program": "dft", "known_error": "In our tests on 74 crystals, 83 quadrupole couplings of various elements lay typically 10% from the measured ones, and within 25% four times in five, though small ones can be far off."}, "notes": ["The gradients are for atoms at rest. Vzz is the tensor's principal value of largest size. A coupling is the size of eQVzz/h, for the isotope's tabulated quadrupole moment Q (Stone, IAEA, INDC(NDS)-0833, 2021, and for Bi arXiv:2503.19488). A site's number counts its element's sites in the structure's order. The gradients are calculated with harder PAW data than usual, which can change the gradients at elements other than Bi by about a tenth.", "Spin–orbit coupling is left out, which can move the gradients at and beside Bi. In our tests it moved some heavy elements' by next to nothing, and Bi's in Bi₂Se₃ by over half.", "The remaining notes are on the crystal's structure and ground state.", "Without spin–orbit coupling, the gap in r²SCAN of a compound of Pb, Bi or Po can be far wider than the real one, as it is in PbTe and Bi₂Te₃.", "With spin–orbit coupling a gap in r²SCAN is usually too narrow, so it needn't be nearer the real one than the gap without."], "caution": "Some of these results are doubtful; see the notes after them.", "values": {"sites": {"Rb": {"Vzz_1e21_V_per_m2": -2.24, "asymmetry": 0.96, "isotope": "87Rb", "quadrupole_coupling_size_MHz": 7.22, "highest_NQR_line_MHz": 4.13}, "Bi": {"Vzz_1e21_V_per_m2": -17.0, "asymmetry": 0.47, "Vzz_axis": "at 31° to its shortest bond (to F)", "isotope": "209Bi", "quadrupole_coupling_size_MHz": 173, "highest_NQR_line_MHz": 28.4}, "F1": {"Vzz_1e21_V_per_m2": 5.32, "asymmetry": 0.11}, "F2": {"Vzz_1e21_V_per_m2": 3.7, "asymmetry": 0.14}, "F3": {"Vzz_1e21_V_per_m2": 5.56, "asymmetry": 0.32}, "F4": {"Vzz_1e21_V_per_m2": 4.39, "asymmetry": 0.61}}}, "structure": {"cell": {"a": 11.257, "b": 7.679, "c": 6.877}, "sites": [["Rb", "8d", 0.1697, 0.0041, 0.0432], ["Bi", "4c", 0.0044, 0.25, 0.5594], ["F", "4c", 0.0137, 0.25, 0.8889], ["F", "4c", 0.1737, 0.25, 0.3714], ["F", "4c", 0.3122, 0.25, 0.8497], ["F", "8d", 0.0711, 0.5376, 0.6521]], "relaxed_in": "r²SCAN", "starting_structure": "a calculated one from the Alexandria database"}, "ground_state": {"method": "r²SCAN", "program": "dft", "energy_above_hull_meV_per_atom": 0, "magnetic_order": "none"}, "notes_on_the_results": {"notes": ["By Löwdin's projections, Bi's p orbital along the axis of Vzz holds 0.44 electrons, and the two across it 0.42 each on average. These counts move charge from anions to cations, so they compare only between sites with like neighbours, and to about 0.03 electron. In our tests an imbalance of under 0.2 electron followed the gradient poorly.", "Where the asymmetry is near 1, Vzz's sign and axis say little.", "The remaining notes are on the crystal's structure and ground state.", "The ground state's band edges weren't searched for again with spin–orbit coupling, so its gap with that may be too wide."]}, "run_times": {"this_property": ["r²SCAN single point with electric field gradients (32 atoms, 72 k-points, 800 eV cutoff): 19 s on 16 vCPUs (AMD EPYC).", "r²SCAN single point (32 atoms, 72 k-points): 14 s on 16 vCPUs (AMD EPYC).", "Together these used 8.8 vCPU-minutes."]}}